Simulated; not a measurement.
{"formula": "C2H6MgO6", "space_group": "Pbca", "property": "refractive index and optical absorption", "method": {"name": "r²SCAN+rVV10 by independent particles, moved to HSE06's gap, without excitons, local fields, phonons or spin–orbit coupling", "program": "dft", "known_error": "In our tests on 54 crystals with direct gaps over 1.2 eV, it missed the refractive index measured below the gap by 3% on average, while Abbe numbers were about a quarter too high, and absorption near the edge was often only half the measured."}, "notes": ["Local fields would lower the index and the absorption most for light polarised perpendicular to its layers. In our tests on four layered semiconductors, that index less the one within the layers was 0.2 to 0.6 too high, so a large birefringence may be half the real one, and a small one many times too small or of the wrong sign.", "The onsets share the error of HSE06's gap. In our tests on 19 crystals other than halides to which it gave over 6 eV, HSE06 missed the measured gap, mostly an edge of absorption, by 0.65 eV on average, and was usually too narrow.", "The remaining notes are on the crystal's structure and ground state.", "The gap in r²SCAN+rVV10 is typically 20 to 30% too narrow, by our tests."], "values": {"refractive_index_at_long_wavelengths": 1.53, "electronic_permittivity": 2.35, "refractive_index_at_589_nm": 1.55, "refractive_index_at_589_nm_by_polarisation": {"along a": 1.46, "along b": 1.6, "along c": 1.58}, "birefringence_at_long_wavelengths": 0.133, "birefringence_at_589_nm": 0.14, "abbe_number": 66, "onset_of_direct_absorption_at_1_per_μm_eV": 7.17, "onset_above_band_gap_eV": 0.24, "onset_of_direct_absorption_at_10_per_μm_eV": 7.54, "direct_absorption_at_589_nm_per_μm": 0, "efficiency_of_an_ideal_solar_cell_0.5_μm_thick_by_direct_absorption_percent": 0.0}, "structure": {"cell": {"a": 7.104, "b": 8.652, "c": 8.446}, "sites": [["Mg", "4a", 0, 0, 0], ["H", "8c", 0.0829, 0.1703, 0.314], ["H", "8c", 0.1409, 0.0054, 0.6218], ["H", "8c", 0.1506, 0.6179, 0.9834], ["C", "8c", 0.0206, 0.2414, 0.7358], ["O", "8c", 0.0191, 0.1032, 0.7826], ["O", "8c", 0.0429, 0.7167, 0.3963], ["O", "8c", 0.2158, 0.5297, 0.032]], "relaxed_in": "r²SCAN+rVV10", "starting_structure": "a calculated one from the Materials Project"}, "ground_state": {"method": "r²SCAN+rVV10", "program": "dft", "energy_above_hull_meV_per_atom": 76, "magnetic_order": "none"}, "notes_on_the_results": {"notes": ["Every transition is moved up by 1.40 eV, which makes the least direct gap 6.93 eV, as in HSE06. That is also its band gap.", "The transition across r²SCAN+rVV10's least direct gap, at Γ, is weak: its Kane energy 2|p|²/m is 0.05 eV, as a mean over polarisations (0.01 along a, 0.00 along b and 0.13 along c). That is summed over the 2 transitions within about 0.03 eV of the lowest. The first transition at that point whose mean Kane energy is 1 eV or more lies 1.02 eV higher.", "Some polarisation reaches 1 per μm at 7.00 eV, and at 7.28 eV all of them do, a spread of 0.28 eV. By axis, it is first reached at 7.28 eV along a, 7.18 eV along b and 7.00 eV along c.", "Up to 14 eV, the mean ε₂, smoothed by 0.1 eV, has peaks of 3.2 at 8.3 eV, 1.3 at 10.3 eV and 1.9 at 11.5 eV."]}, "run_times": {"this_property": ["HSE06 single point with band energies (60 atoms, 3×3×3 k-mesh, bands at 7 k-points): 48 s on 16 vCPUs (AMD EPYC).", "r²SCAN+rVV10 single point with independent-particle optics (60 atoms, 36 k-points, 18-point k-mesh for the optics, 262 bands, k·p interpolation between the k-points): 45 s on 16 vCPUs (AMD EPYC).", "r²SCAN+rVV10 single point with independent-particle optics (60 atoms, 36 k-points, 1 k-point for the optics, 99 empty bands): 20 s on 16 vCPUs (AMD EPYC).", "Together these used 30 vCPU-minutes."]}}